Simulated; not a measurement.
{"formula": "Cs2SrCaAs2", "space_group": "P-4m2", "property": "Bader charges", "method": {"name": "r²SCAN+rVV10, with Bader's analysis of the density", "program": "our DFT code", "known_error": "In our tests on over 100 crystals, our DFT code's and VASP's mean charges of an element differed by 0.01 e in the median, and by about 0.3 e at most, in perchlorates, where our DFT code's match a calculation with all the electrons."}, "notes": ["A Bader charge is not an oxidation state: in a salt it's usually smaller, and in an alloy it also counts how the atoms share the space.", "Our own script averages the atoms' charges, and gives any maximum of the density on a bond between two like atoms of a non-metal or metalloid to those atoms.", "The remaining notes are on the crystal's structure and ground state.", "The gap in r²SCAN+rVV10 is typically 20 to 30% too narrow, by our tests."], "structure": {"cell": {"a": 5.291, "c": 8.228}, "sites": [["Cs", "2g", 0, 0.5, 0.3762], ["Sr", "1a", 0, 0, 0], ["Ca", "1b", 0.5, 0.5, 0], ["As", "2g", 0, 0.5, 0.8169]], "relaxed_in": "r²SCAN+rVV10", "starting_structure": "a calculated one from the Open Quantum Materials Database"}, "values": {"mean_charges_e": {"Cs": 0.68, "Sr": 1.33, "Ca": 1.38, "As": -2.04}, "mean_basin_volumes_Å3": {"Cs": 43.1, "Sr": 21.2, "Ca": 16.7, "As": 52.9}}, "ground_state": {"method": "r²SCAN+rVV10", "program": "our DFT code", "energy_above_hull_meV_per_atom": 12, "magnetic_order": "none"}, "run_times": {"this_property": ["Our DFT code, r²SCAN+rVV10 single point with Bader charges (6 atoms, 150 k-points): 26 s on 4 vCPUs (Intel Xeon)."]}}